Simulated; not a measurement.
{"formula": "V6Si5", "space_group": "Ibam", "property": "vacancy", "of": {"defect": "V vacancy", "site": ["V", "8g", 0, 0.3107, 0.25], "charge": 0}, "method": {"name": "r²SCAN supercell, relaxed in a fixed cell", "program": "dft", "known_error": "In 25 pure metals the vacancy's energy was 0.3 eV from the measured one on average and up to 1.1 eV off; no alloy or metallic compound was checked, and of magnetic compounds only two oxides, whose O vacancies were 0.3 and 0.9 eV too high."}, "notes": ["It is in a ferrimagnetic supercell of 110 atoms that repeats every 11.3 Å.", "In the compound the chemical potential of V is at most its element's, and wherever it is lower, the vacancy costs less by as much.", "An element's sites are numbered in the order in which the structure lists them.", "The remaining notes are on the crystal's structure and ground state.", "r²SCAN can give a metal moments that are too large, or that the real one lacks, and can choose the wrong order."], "structure": {"cell": {"a": 7.46, "b": 15.864, "c": 4.806}, "sites": [["V", "8g", 0, 0.3107, 0.25], ["V", "8j", 0.116, 0.1429, 0], ["V", "8j", 0.2466, 0.4349, 0], ["Si", "4a", 0, 0, 0.25], ["Si", "8j", 0.0898, 0.5635, 0], ["Si", "8j", 0.2013, 0.7862, 0]], "relaxed_in": "r²SCAN", "starting_structure": "a measured one from the Crystallography Open Database"}, "values": {"formation_energy_with_its_atom_put_in_its_element_eV": 2.16, "the_same_with_no_atom_moved_eV": 2.61, "element_as": "bcc V (space group Im-3m)", "change_of_net_moment_muB": -1.7}, "ground_state": {"method": "r²SCAN", "program": "dft", "energy_above_hull_meV_per_atom": 6, "magnetic_order": "ferrimagnetic"}, "notes_on_the_results": {"notes": ["Of the sites that DFT relaxed, the cheapest is V1.", "Relaxing moves the nearest atoms: 2 V by 0.06 Å inwards on average; 6 Si by 0.10 Å inwards on average.", "A learned potential (PET-OMat) gave DFT its first guesses, and found no other low minimum by pushing the atoms around this vacancy. Also relaxed: V3, 0.21 eV higher (its largest move is Si's 0.21 Å); V2, 0.71 eV higher (its largest move is Si's 0.18 Å)."]}, "run_times": {"this_property": ["The learned potential PET-OMat, relaxations of a supercell with a vacancy (109 atoms, 3 defect positions): 41 s on 16 vCPUs (AMD EPYC).", "r²SCAN relaxation in a fixed cell, 4 runs (12 k-points, spin-polarised): from 3.4 min to 4.6 min (both of those: 109 atoms, 4 steps) on 16 vCPUs (AMD EPYC), summing to 16 min.", "r²SCAN single point, 4 runs (spin-polarised): from 2.1 min (22 atoms, 500 k-points) to 3.4 min (109 atoms, 12 k-points) on 16 vCPUs (AMD EPYC), summing to 12 min.", "r²SCAN single point (22 atoms, 60 k-points, spin-polarised): 34 s on 4 vCPUs (AMD EPYC).", "r²SCAN single point (109 atoms, 100 k-points, spin-polarised): 8.4 min on 32 vCPUs (AMD EPYC).", "Together these used 12 vCPU-hours.", "Its runs, timed or not, include those on the perfect crystal, but not any shared ones behind its element's energy."]}}